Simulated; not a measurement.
{"formula": "EuMg3SiN4", "space_group": "I4_1/a", "property": "magnetocrystalline anisotropy and orbital moments", "method": {"name": "r²SCAN with spin–orbit coupling, in the projected form, by second variation, and then self-consistently, without the spins' canting", "program": "dft", "known_error": "On insulators of Gd and Eu in our tests, the results that passed our checks missed the measured anisotropy by up to 0.4 meV for each such atom. r²SCAN has no unique form for spins that can tilt. On 60 random magnets with small cells, in the DFT code but with older PAW data and coarser k-meshes, the spin–orbit part in its multicollinear form, which we trust less, differed from the projected form's by a median of 21%, and had the other sign for 6."}, "notes": ["A half-filled f shell has next to no orbital moment, so its own anisotropy is small. In our tests on gadolinium and on compounds of it and of europium, the results that passed our checks missed the measured anisotropy by up to 0.4 meV for each such atom in insulators, in r²SCAN, and by up to 1.8 in metals, in PBEsol. Semilocal functionals put europium's filled f levels too high, so where they come near the Fermi level the miss can be larger. In our tests on its compounds they mostly came so near that no result passed them.", "The anisotropy is for 0 K, and includes the dipolar energy. We haven't tested the orbital moments against measurements.", "The remaining notes are on the crystal's structure and ground state.", "r²SCAN can make the volume of a compound of divalent Eu 5% too small.", "r²SCAN puts europium's filled 4f states too high, so the real gap may be much wider than r²SCAN's.", "r²SCAN can choose the wrong magnetic order, or give one to a crystal that really has none."], "structure": {"origin_choice": 2, "cell": {"a": 11.492, "c": 13.536}, "sites": [["Eu", "16f", 0.2291, 0.0126, 0.4116], ["Mg", "16f", -0.003, 0.1146, 0.3209], ["Mg", "16f", 0.0185, 0.089, 0.0603], ["Mg", "16f", 0.0277, 0.0949, 0.5616], ["Si", "16f", 0.0382, 0.0711, 0.8045], ["N", "16f", 0.0399, 0.4006, 0.9151], ["N", "16f", 0.053, 0.4257, 0.6994], ["N", "16f", 0.0828, 0.4238, 0.1853], ["N", "16f", 0.0954, 0.4163, 0.4511]], "relaxed_in": "r²SCAN", "starting_structure": "a measured one from the Crystallography Open Database"}, "values": {"anisotropy_constant_MJ_per_m3": -1.23, "anisotropy_energy_meV_per_magnetic_atom": -0.86, "easy_plane_at_right_angles_to": "c", "direction_is_clear_of_the_known_error": true, "field_that_turns_it_out_of_the_plane_T": 4.2, "spin_magnetisation_T": 0.73, "orbital_moments_μB": {"spins along c": {"Eu": -0.026}, "spins along a": {"Eu": -0.046}}}, "ground_state": {"method": "r²SCAN", "program": "dft", "energy_above_hull_meV_per_atom": 0, "magnetic_order": "ferromagnetic"}, "notes_on_the_results": {"notes": ["Spin–orbit coupling is added to the collinear state by second variation, and then self-consistently. In r²SCAN the spin moments within atomic spheres are Eu 6.77 μB. Without spin–orbit coupling, and on a rough k-mesh, the gap is about 0.5 eV. With the coupling, the narrowest in the self-consistent runs is 0.34 eV.", "The spins lie in the plane at right angles to c. Along c they cost 0.86 meV per magnetic atom more, so K = −1.23 MJ/m³, to within about 0.01 from the k-points and their smearing.", "In meV per magnetic atom, the energy along a less that along c is made of −0.95 from spin–orbit coupling in second variation, −0.07 from making it self-consistent and +0.17 from the dipolar fields between the atoms (without a sample's shape). Half the change in each element's spin–orbit energy is Eu −0.99, Mg +0.00, Si +0.00, N +0.00. That splits what two elements cause together equally between them, and would add up to the first part if second order were exact.", "Orbital moments are means over a site's atoms, projected on orthogonalised (Löwdin) atomic orbitals, in second variation, and positive where parallel to the atom's spin.", "As a magnet it has no easy axis, and so no magnetic hardness.", "The dipolar part is summed over the spin density of the run without spin–orbit coupling. It leaves out each atom's field on itself, taking an atom to be all the points that lie nearest to it.", "In its projected form, r²SCAN sees the spin density only along the direction that is being tested, so a tilt of the spins away from that direction has no exchange field. Symmetry lets the spins cant when they lie along some of these directions. The projected form leaves out the energy of that canting, which can exceed the whole anisotropy, and reverse its sign. Second variation in the multicollinear form, which includes canting but can also give an ion a false anisotropy, above all one of spin ½, would make the whole energy along a less that along c −0.86 meV per magnetic atom, in place of −0.86.", "The finest k-mesh has 128 points, with a smearing of 0.05 eV. The directions are compared by their free energies at that smearing. The PAW data and the cutoff, of 561 eV, are the defaults of the DFT code."]}, "run_times": {"this_property": ["r²SCAN single point (72 atoms, 16 k-points, spin-polarised): 63 s on 60 vCPUs (Intel Xeon).", "NumPy and SciPy, dipolar sum over the spin density: 71 s on 60 vCPUs (Intel Xeon).", "r²SCAN single point with force-theorem magnetic anisotropy, continued from the converged state, 2 runs (72 atoms, 16 k-points, spin-polarised): 72 s and 3.3 min (128-point k-mesh for the non-self-consistent bands) on 60 vCPUs (Intel Xeon).", "r²SCAN+SOC single point, 2 runs (72 atoms, 128 k-points, non-collinear): 4.5 to 7.3 min each on 60 vCPUs (Intel Xeon).", "r²SCAN single point with force-theorem magnetic anisotropy (72 atoms, 16 k-points, 128-point k-mesh for the non-self-consistent bands, spin-polarised): 2.6 min on 60 vCPUs (Intel Xeon).", "Together these used 21 vCPU-hours."]}}